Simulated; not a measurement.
{"formula": "Cs3ZnH5", "space_group": "I4/mcm", "property": "lattice thermal conductivity", "of": {"temperature_K": 600}, "method": {"name": "the phonons' Boltzmann equation with three-phonon, four-phonon and isotope scattering, and wave-like tunnelling between branches, on forces from r²SCAN", "program": "The DFT code, phono3py 4.13 and FourPhonon 1.3, with our own scripts for the force constants", "known_error": "In our tests near 300 K, some in PBEsol, crystals that were too anharmonic for this method or had imaginary modes came out at 0.3 to 4 times the measured value."}, "notes": ["The crystal is taken as perfectly ordered, and any mixing of its elements on one kind of site, as in a solid solution, would usually lower the conductivity, and greatly if their masses differ widely.", "An element's sites are numbered in the order in which the structure lists them.", "Wavevectors q are in the reciprocal axes of the conventional cell.", "The remaining notes are on the crystal's structure and ground state.", "The gap in r²SCAN is typically 20 to 30% too narrow, by our tests."], "caution": "Some of these results are doubtful; see the notes after them.", "values": {"conductivity_W_per_m_K": null}, "structure": {"cell": {"a": 8.246, "c": 12.206}, "sites": [["Cs", "4a", 0, 0, 0.25], ["Cs", "8h", 0.1781, 0.6781, 0], ["Zn", "4b", 0, 0.5, 0.25], ["H", "4c", 0, 0, 0], ["H", "16l", 0.1149, 0.6149, 0.3297]], "relaxed_in": "r²SCAN", "starting_structure": "a calculated one from the Materials Project"}, "ground_state": {"method": "r²SCAN", "program": "dft", "energy_above_hull_meV_per_atom": 0, "magnetic_order": "none"}, "notes_on_the_results": {"notes": ["The conductivity isn't settled, since in displacements as large as thermal motion's at 600 K the cubic forces are 42.7% of the harmonic ones, and we trust force constants of the lattice at rest only up to 30%. The fitted force constants give no imaginary phonon.", "Its phonons' widths are on average 42.2% of their frequencies, counting none as over 100%, where we trust this perturbation theory only up to 8%. Without four-phonon scattering, whose calculated rates are unsure once they are so high, the mean width would be 18.5%. The solution itself came to 0.50 W/(m K), as a mean over directions. That and the figures below may be far off, and count as no values. In our tests, crystals that were too anharmonic mostly came out at 0.4 to 0.9 times their measured conductivities, but CuI at 4 times. The force constants were fitted to the forces in 66 randomly displaced supercells, with Born charges found by perturbation theory with r²SCAN.", "By direction, the solution came to 0.48 W/(m K) in the plane of a and b, and 0.56 along c.", "The heat capacity is 1.53 MJ/(m³ K). In displacements as large as classical thermal motion's, the cubic forces are 43% of the harmonic ones. The strongest bonds set that figure, which says little of a loosely held atom. Over all the modes, most of which carry little heat, the phonons' widths are on average 42.2% of their frequencies, and would be 18.5% without four-phonon scattering. Four-phonon collisions make 39% of the scattering of those that carry the heat.", "Half of the heat is carried by phonons below 29 cm⁻¹, and nine tenths below 316, in a spectrum that reaches 1517 and whose widest gap runs from 740 to 1413. Half is carried by free paths of over 1.3 nm, in modes that hold 1.2% of the heat capacity. Half is carried by phonons that are faster than 1.4 km/s, and half by those that live longer than 1.3 ps. These medians follow whichever modes still carry the heat, so more scattering can raise them.", "By frequency, in steps of 100 cm⁻¹ from zero, the shares of the heat are 88, 2, 0, 1, 0 and 5%, with 5% above 600. By branch, counted from the lowest at each wavevector, the first 6 carry 17, 21, 6, 3, 14 and 1%, and the other 48 together 38%.", "These are the 8 modes with the largest shares of the heat on this mesh of 490 wavevectors, each with its number of equivalent wavevectors, its frequency, speed and lifetime, and their joint share: branch 2 at q = (1/7, 0, 0), ×4, 9 cm⁻¹, 1.6 km/s, 12 ps, 5.3%; branch 5 at q = (1/7, 1/7, 1/5), ×8, 26 cm⁻¹, 2.4 km/s, 2.7 ps, 4.0%; branch 2 at q = (1/7, 0, 1/5), ×8, 13 cm⁻¹, 1.5 km/s, 5.3 ps, 3.6%; branch 1 at q = (1/7, 0, 0), ×4, 9 cm⁻¹, 1.5 km/s, 7.5 ps, 3.1%; branch 1 at q = (1/7, 0, 1/5), ×8, 12 cm⁻¹, 1.4 km/s, 5.2 ps, 2.9%; branch 5 at q = (1/7, 0, 2/5), ×8, 33 cm⁻¹, 2.3 km/s, 1.8 ps, 2.3%; branch 3 at q = (1/7, 0, 0), ×4, 14 cm⁻¹, 2.3 km/s, 2.2 ps, 2.0%; branch 1 at q = (0, 0, 1/5), ×2, 9 cm⁻¹, 1.6 km/s, 9.7 ps, 1.9%. The modes nearest Γ also stand for the longer waves that the mesh misses, so their shares, and those of the lowest frequencies, depend on the mesh. The four-phonon rates are sampled at random, so the lifetime and share of a mode that is scattered mostly that way can be far off.", "It would be 21% higher without four-phonon scattering, the same with one isotope of each element, and the same by relaxation times. Tunnelling between modes gives 83% of it, or 0.42 W/(m K), which is left out of the shares of the heat above. Our own correction for the longest sound waves, which phono3py's mesh samples poorly, gives 2% of the conductivity. In grains of 100 nm, whose walls scatter every phonon, it is 0.50 W/(m K), or 100% as much. Of the heat in those grains, tunnelling aside, half is carried below 30 cm⁻¹ and nine tenths below 550, and the lowest three branches carry 43%. With the bulk crystal's tunnelling, the conductivity within such a grain is 0.48 W/(m K) along a, 0.48 along b and 0.55 along c. Tunnelling isn't calculated again for the mean values without four-phonon scattering, with one isotope of each element and in grains, but is held at 0.42 W/(m K).", "By the fitted force constants, the lowest optical mode at Γ is 18 cm⁻¹, with 93% of its kinetic energy on Cs (52% on Cs2 and 41% on Cs1); and the lowest mode of the waves that double the cell, at q = (1/2, 0, 1/2), is 26 cm⁻¹, with 92% of its kinetic energy on Cs (47% on Cs1 and 46% on Cs2). Under 40 cm⁻¹ the fit can be off by tens of cm⁻¹, and can hide a weak instability.", "At 600 K its phonons are strongly damped. Heat then also shifts their frequencies, which is left out, and can change the value by a third or more. The widths and the four-phonon share may be too high, and the conductivity too low, since the crystal has stiff bonds, with phonons up to 1517 cm⁻¹, and where such bonds swing, as in a molecular ion, this method can overstate four-phonon scattering. Hydrogen's zero-point motion is large, and its effect on the force constants is left out. In our test, r²SCAN gave LiH 1.5 times its measured conductivity, and NaH 3 times a pressed pellet's.", "A separate calculation of its harmonic spectrum, by frozen waves, found no imaginary mode at its own wavevectors."]}, "run_times": {"this_property": ["Drawing of randomly displaced supercells: 2 s on 4 vCPUs (Intel Xeon).", "r²SCAN single point, 70 runs: from 6 s (54 atoms, 4 k-points) to 37 s (90 atoms, 12 k-points) on 16 vCPUs (AMD EPYC), summing to 17 min.", "r²SCAN DFPT permittivity and Born charges with their ground state (18 atoms, 3×3×3 k-mesh, further k-points of its own for the field's response): 13 s on 16 vCPUs (AMD EPYC).", "phono3py and FourPhonon, phonon Boltzmann transport with three-phonon scattering and randomly sampled four-phonon processes, after a fit of force constants to given forces (18 atoms, 490 three-phonon q-points): 5.3 min on 16 vCPUs (AMD EPYC).", "Together these used 6.0 vCPU-hours."]}}